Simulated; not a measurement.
{"formula": "Cu3VSe2S2", "space_group": "Cmm2", "property": "Bader charges", "method": {"name": "r²SCAN, with Bader's analysis of the density", "program": "our DFT code", "known_error": "In our tests on over 100 crystals, our DFT code's and VASP's mean charges of an element differed by 0.01 e in the median, and by about 0.3 e at most, in perchlorates, where our DFT code's match a calculation with all the electrons."}, "notes": ["A Bader charge is not an oxidation state: in a salt it's usually smaller, and in an alloy it also counts how the atoms share the space.", "Our own script averages the atoms' charges, and gives any maximum of the density on a bond between two like atoms of a non-metal or metalloid to those atoms.", "The remaining notes are on the crystal's structure and ground state.", "r²SCAN puts Cu's and Ag's filled d levels too high, so such a compound's gap is typically 0.6 to 1.1 eV too narrow, and can close."], "structure": {"cell": {"a": 7.615, "b": 7.886, "c": 5.475}, "sites": [["Cu", "2a", 0, 0, 0], ["Cu", "4c", 0.25, 0.25, 0.4821], ["V", "2a", 0, 0, 0.4928], ["Se", "4d", 0.2524, 0, 0.7372], ["S", "4e", 0, 0.2274, 0.258]], "relaxed_in": "r²SCAN", "starting_structure": "a calculated one from the Materials Project"}, "values": {"mean_charges_e": {"Cu": 0.47, "V": 1.42, "Se": -0.63, "S": -0.78}, "mean_basin_volumes_Å3": {"Cu": 14.0, "V": 9.6, "Se": 30.0, "S": 26.4}}, "ground_state": {"method": "r²SCAN", "program": "our DFT code", "energy_above_hull_meV_per_atom": 0, "magnetic_order": "none"}, "run_times": {"this_property": ["Our DFT code, r²SCAN single point with Bader charges (8 atoms, 240 k-points): 23 s on 4 vCPUs (AMD EPYC)."]}}